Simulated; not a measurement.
{"formula": "Bi", "space_group": "R-3m", "property": "dilute substitutional solute", "of": {"solute": "Zr"}, "method": {"name": "r²SCAN+rVV10 supercell, relaxed in a fixed cell and corrected for its strain", "program": "dft", "known_error": "In pure non-magnetic metals, plain r²SCAN missed 22 measured heats of solution by 0.13 eV on average and up to 0.5, 32 changes of volume by 0.6 Å³ and up to 3.8, with transition metals' the worst, and 18 bindings with a vacancy by 0.07 eV and up to 0.2, and all three heats at saturation were 0.3 to 0.7 eV too high."}, "notes": ["One atom of Zr took the place of one of Bi in a supercell of 50 atoms that repeats every 12.0 Å, and the atoms were relaxed in the fixed cell.", "No site between the atoms was calculated. Each relaxation kept its starting symmetry, so a lower form with less would have been missed. Zero-point motion and the entropy of vibrations are left out.", "The values leave out spin–orbit coupling."], "values": {"replaces": "Bi", "heat_of_solution_from_its_element_eV": 0.65, "heat_of_solution_at_saturation_eV": 1.81, "change_of_volume_Å3_per_solute_atom": -15.6}, "structure": {"cell": {"a": 4.52, "c": 12.042}, "sites": [["Bi", "6c", 0, 0, 0.2336]], "relaxed_in": "r²SCAN+rVV10", "starting_structure": "a measured one from the Crystallography Open Database"}, "ground_state": {"method": "r²SCAN+rVV10", "program": "dft", "energy_above_hull_meV_per_atom": 0, "magnetic_order": "none"}, "notes_on_the_results": {"notes": ["Its heat of solution is 0.65 eV, counted from ω-Zr (space group P6/mmm, lower in r²SCAN+rVV10 than its usual form). At saturation the heat is 1.81 eV, with a chemical potential, counted from the element at 0 K, of −1.16 eV for Zr, in equilibrium with solid ZrBi₂ from the Materials Project. The higher that is, the less dissolves.", "Relaxing moves the nearest atoms: 6 Bi by between 0.58 Å inwards and 0.05 Å outwards. By the cell's stress and the host's bulk modulus, each atom of Zr would shrink the crystal by 15.6 Å³, or 44% of a mean atom's volume. For the fixed cell's strain, 0.01 eV has been taken off its energy there. The Zr has next to no moment."]}, "run_times": {"this_property": ["Choice of a supercell: 4 s on 16 vCPUs (AMD EPYC).", "r²SCAN+rVV10 single point, 3 runs (2 atoms, 3,125 k-points): 7 to 12 s each on 4 vCPUs (AMD EPYC), summing to 29 s.", "r²SCAN+rVV10 single point, 2 runs (50 atoms): 2.0 min (3×3×3 k-mesh, spin-polarised) and 2.2 min (5×5×5 k-mesh) on 16 vCPUs (AMD EPYC).", "r²SCAN+rVV10 relaxation in a fixed cell, 2 runs (50 atoms, 3×3×3 k-mesh): 88 s (5 steps) and 1.8 min (9 steps) on 16 vCPUs (AMD EPYC).", "Together these used 2.0 vCPU-hours.", "Its runs, timed or not, include those on the perfect crystal, but not any shared ones behind its elements' energies and its competing phases."]}}